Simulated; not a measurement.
{"formula": "CaCu2ZnGa", "space_group": "Imm2", "property": "plasma frequency and Fermi velocity", "method": {"name": "r²SCAN", "program": "The DFT code and BoltzTraP2 26.3.1", "known_error": "In our tests on 28 metals, its plasma frequencies missed the measured ones by 13% in the median and were mostly too high, most of all in the magnets Fe and FeSn, at 1.7 and 2.6 times the measured."}, "notes": ["BoltzTraP2 interpolated the bands from 2800 irreducible k-points. The sums over the Fermi surface are at 300 K, without spin–orbit coupling. The plasma frequency is Drude's, unscreened. All electrons are taken to have one mean free path λ, which isn't calculated. Correlations that make electrons heavier are left out."], "structure": {"cell": {"a": 4.171, "b": 4.237, "c": 9.898}, "sites": [["Ca", "2a", 0, 0, 0], ["Cu", "2a", 0, 0, 0.3804], ["Cu", "2b", 0, 0.5, 0.2519], ["Zn", "2b", 0, 0.5, 0.7554], ["Ga", "2a", 0, 0, 0.6216]], "relaxed_in": "r²SCAN", "starting_structure": "a calculated one from the Alexandria database"}, "values": {"plasma_frequency_eV": 5.99, "rms_fermi_velocity_1e5_m_per_s": 7.54, "resistivity_times_mean_free_path_1e-16_ohm_m2": 11.1, "lowest_plasma_frequency_eV": 5.42, "highest_plasma_frequency_eV": 6.46, "resistivity_times_mean_free_path_along_best_axis_1e-16_ohm_m2": 9.26, "resistivity_times_mean_free_path_along_worst_axis_1e-16_ohm_m2": 14.7}, "ground_state": {"method": "r²SCAN", "program": "dft", "energy_above_hull_meV_per_atom": 85, "magnetic_order": "none"}, "notes_on_the_results": {"notes": ["The plasma frequency is 6.46 eV along a, 6.04 along b and 5.42 along c, with a root mean square of 5.99. On their own k-mesh, these sums have 0.42 states per eV and atom at the Fermi level.", "The resistivity times λ is 9.26 × 10⁻¹⁶ Ω m² along a, 10.6 along b and 14.7 along c, with a harmonic mean of 11.1."]}, "run_times": {"this_property": ["r²SCAN single point with band energies, 5 runs (5 atoms, 480 k-points): from 20 s to 26 s (both of those: bands at 320 k-points) on 4 vCPUs (AMD EPYC), summing to 2.0 min.", "r²SCAN single point with band energies, 3 runs (5 atoms, 480 k-points): from 12 s to 15 s (both of those: bands at 1,400 k-points) on 16 vCPUs (AMD EPYC), summing to 40 s.", "BoltzTraP2, band interpolation and Boltzmann transport, 4 runs (5 atoms, 5 bands): from 11 s (152 irreducible k-points) to 61 s (2,800 irreducible k-points) on 4 vCPUs, summing to 1.7 min.", "Together these used 25 vCPU-minutes."]}}